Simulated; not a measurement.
{"formula": "Li2PdAl", "space_group": "F-43m", "property": "orbital make-up of the electronic states", "method": {"name": "r²SCAN, with Löwdin's projections of the states", "program": "our DFT code", "known_error": "In our tests on 61 crystals, our DFT code and VASP agreed within 0.05 eV on a centre and 1 point on a share nine times in ten, but another choice of orbitals often changes a share by 10 to 60% of itself, and typically moves a centre by 0.1 eV, or by 0.3 for an early metal's d and 0.7 for a metal's p."}, "notes": ["Our DFT code projects the states on free atoms' orbitals, made orthogonal by Löwdin's method, and our own script averages over energy, so counts and shares are approximate.", "A shell's centre is the mean energy of the middle 80% of its filled states, over all its element's atoms, and its marks are the means around their 10% and 90% points. Its count includes its share of the bonds, so a formally empty shell has one too.", "Energies are from the Fermi level, and states are counted down to −12 eV, or −17 for Al 3p. A shell may have gaps between its marks, so its centre is a mean and needn't be a level. Weight in a distant band can pull a mark far out, and the centre too.", "Densities of states are of both spins, and are converged to about 5%, except beside narrow peaks and in dips. Those at the Fermi level are averaged over about 0.1 eV, so beside a steep edge they take in its tail.", "The rest of the states lies in shells that aren't named, such as most elements' outer s, or in no orbital, as between the atoms. Most metals' empty p shells aren't projected on, so their neighbours' counts and shares take in part of that weight."], "values": {"filled_shells": {"Pd 4d": {"electrons_per_atom": 9.5, "centre_eV": -3.42, "lower_mark_eV": -4.2, "upper_mark_eV": -2.5}, "Al 3p": {"electrons_per_atom": 2.5, "centre_eV": -2.35, "lower_mark_eV": -4.4, "upper_mark_eV": -0.3}}, "states_at_the_fermi_level_per_eV_per_atom": 0.35, "mean_states_per_eV_per_atom_in_ranges_from_the_fermi_level": {"−1.5 to 0 eV": 0.3, "−0.3 to 0 eV": 0.36, "0 to 0.3 eV": 0.34, "0 to 1.5 eV": 0.3}, "shares_at_the_fermi_level_percent": {"Al 3p": 60, "Pd 4d": 16, "the rest": 25}, "states_at_the_fermi_level_per_eV_per_atom_of_its_element": {"Pd 4d": 0.22, "Al 3p": 0.83}}, "structure": {"cell": {"a": 6.066}, "sites": [["Li", "4a", 0, 0, 0], ["Li", "4c", 0.25, 0.25, 0.25], ["Pd", "4b", 0.5, 0.5, 0.5], ["Al", "4d", 0.75, 0.75, 0.75]], "relaxed_in": "r²SCAN", "starting_structure": "a measured one from the Crystallography Open Database"}, "ground_state": {"method": "r²SCAN", "program": "our DFT code", "energy_above_hull_meV_per_atom": 11, "magnetic_order": "none"}, "notes_on_the_results": {"notes": ["Within 1.5 eV of the Fermi level the density of states, per eV and atom and averaged over about 0.1 eV, is highest (0.36) at −0.20 eV. Within 1.5 eV of the Fermi level it is lowest (0.18) at the lower end of that range."]}, "run_times": {"this_property": ["Our DFT code, r²SCAN single point with density of states (4 atoms, 10×10×10 k-mesh, 19×19×19 k-mesh for the density of states): 11 s on 4 vCPUs (AMD EPYC)."]}}